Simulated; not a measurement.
{"formula": "AgIn3Te4", "space_group": "P-4m2", "property": "band gap", "method": {"name": "HSE06, without phonons or spin–orbit coupling, but for the values that name the coupling", "program": "dft", "known_error": "In our tests on 80 compounds of Cu or Ag, HSE06 missed the measured gap by 0.35 eV on average, and was usually too narrow."}, "notes": ["The change that spin–orbit coupling makes to the gap is from HSE06 made self-consistent with it."], "values": {"band_gap_eV": 0.49, "gap_type": "indirect", "valence_top_at": "Z", "conduction_bottom_at": "X", "least_direct_gap_eV": 0.95, "least_direct_gap_at": "Z", "band_gap_with_spin_orbit_eV": 0.34, "least_direct_gap_with_spin_orbit_eV": 0.81}, "structure": {"cell": {"a": 4.473, "c": 14.906}, "sites": [["Ag", "1a", 0, 0, 0], ["In", "1d", 0, 0, 0.5], ["In", "2f", 0.5, 0.5, 0.2228], ["Te", "2g", 0, 0.5, 0.1083], ["Te", "2g", 0, 0.5, 0.6628]], "relaxed_in": "r²SCAN+rVV10", "starting_structure": "a calculated one from the Alexandria database"}, "ground_state": {"method": "r²SCAN+rVV10", "program": "dft", "energy_above_hull_meV_per_atom": 134, "band_gap_eV": 0.14, "band_gap_with_spin_orbit_eV": 0.0, "magnetic_order": "none"}, "run_times": {"this_property": ["HSE06 single point with band energies, 3 runs (8 atoms): from 10 s (16 k-points, bands at 1 k-point) to 27 s (50 k-points, bands at 3 k-points) on 16 vCPUs (AMD EPYC), summing to 59 s.", "HSE06 single point (8 atoms, 50 k-points): 16 s on 16 vCPUs (AMD EPYC).", "HSE06+SOC single point with band energies (8 atoms, 16 k-points, bands at 1 k-point): 72 s on 16 vCPUs (AMD EPYC).", "Together these used 39 vCPU-minutes."]}}